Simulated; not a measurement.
{"formula": "Pd2AsTe", "space_group": "P-6m2", "property": "orbital make-up of the electronic states", "method": {"name": "r²SCAN, with Löwdin's projections of the states", "program": "our DFT code", "known_error": "In our tests on 61 crystals, our DFT code and VASP agreed within 0.05 eV on a centre and 1 point on a share nine times in ten, but another choice of orbitals often changes a share by 10 to 60% of itself, and typically moves a centre by 0.1 eV, or by 0.3 for an early metal's d and 0.7 for a metal's p."}, "notes": ["Our DFT code projects the states on free atoms' orbitals, made orthogonal by Löwdin's method, and our own script averages over energy, so counts and shares are approximate.", "A shell's centre is the mean energy of the middle 80% of its filled states, over all its element's atoms, and its marks are the means around their 10% and 90% points. Its count includes its share of the bonds, so a formally empty shell has one too.", "Energies are from the Fermi level, and states are counted down to −12 eV, or −17 for As 4s, As 4p, Te 5s and Te 5p. A shell may have gaps between its marks, so its centre is a mean and needn't be a level. Weight in a distant band can pull a mark far out, and the centre too.", "Densities of states are of both spins, and are converged to about 5%, except beside narrow peaks and in dips. Those at the Fermi level are averaged over about 0.1 eV, so beside a steep edge they take in its tail.", "The rest of the states lies in shells that aren't named, such as most elements' outer s, or in no orbital, as between the atoms. Most metals' empty p shells aren't projected on, so their neighbours' counts and shares take in part of that weight.", "These states are calculated without spin–orbit coupling, which would split Te 5p."], "structure": {"cell": {"a": 3.98, "c": 5.732}, "sites": [["Pd", "2g", 0, 0, 0.2351], ["As", "1c", "1/3", "2/3", 0], ["Te", "1f", "2/3", "1/3", 0.5]], "relaxed_in": "r²SCAN", "starting_structure": "a guess, made by putting other elements into another crystal's structure, and relaxing or resizing it with learned potentials"}, "values": {"filled_shells": {"Pd 4d": {"electrons_per_atom": 9.2, "centre_eV": -3.36, "lower_mark_eV": -5.3, "upper_mark_eV": -1.5}, "As 4s": {"electrons_per_atom": 1.8, "centre_eV": -11.05, "lower_mark_eV": -12.0, "upper_mark_eV": -4.2}, "As 4p": {"electrons_per_atom": 3.4, "centre_eV": -3.67, "lower_mark_eV": -5.9, "upper_mark_eV": -0.7}, "Te 5s": {"electrons_per_atom": 1.8, "centre_eV": -12.03, "lower_mark_eV": -13.0, "upper_mark_eV": -5.6}, "Te 5p": {"electrons_per_atom": 4.1, "centre_eV": -4.0, "lower_mark_eV": -6.1, "upper_mark_eV": -0.7}}, "states_at_the_fermi_level_per_eV_per_atom": 0.51, "mean_states_per_eV_per_atom_in_ranges_from_the_fermi_level": {"−1.5 to 0 eV": 0.61, "−0.3 to 0 eV": 0.56, "0 to 0.3 eV": 0.41, "0 to 1.5 eV": 0.48}, "shares_at_the_fermi_level_percent": {"Pd 4d": 35, "Te 5p": 29, "As 4p": 24, "As 4s": 5, "Te 5s": 2, "the rest": 5}, "states_at_the_fermi_level_per_eV_per_atom_of_its_element": {"Pd 4d": 0.36, "As 4s": 0.094, "As 4p": 0.5, "Te 5s": 0.046, "Te 5p": 0.59}}, "ground_state": {"method": "r²SCAN", "program": "our DFT code", "energy_above_hull_meV_per_atom": 85, "magnetic_order": "none"}, "notes_on_the_results": {"notes": ["Within 1.5 eV of the Fermi level the density of states, per eV and atom and averaged over about 0.1 eV, is highest (0.73) at −1.45 eV. Within 1.5 eV of the Fermi level it is lowest (0.33) at +0.50 eV.", "The remaining notes are on the crystal's structure and ground state.", "Another structure of this formula, one from Alexandria in space group P2_1/c, lies 38 meV per atom below the crystal."]}, "run_times": {"this_property": ["Our DFT code, r²SCAN single point with density of states (4 atoms, 600 k-points, 4,332-point k-mesh for the density of states): 62 s on 4 vCPUs (Intel Xeon)."]}}